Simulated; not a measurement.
{"formula": "Na2PuHf2Se6", "space_group": "C2/m", "property": "band gap", "method": {"name": "HSE06, without phonons or spin–orbit coupling", "program": "dft", "known_error": "In our tests HSE06 left no gap in two magnets that are measured to have one of about 1 eV or more."}, "notes": ["The calculation keeps the crystal's symmetry, so it could miss a gap that needs orbitals or charges to order, or atoms to pair.", "The remaining notes are on the crystal's structure and ground state.", "A partly filled 5f shell has several states in r²SCAN, and a calculation can end in one that is up to 0.1 eV per atom above the lowest, with another gap and another ranking of the magnetic orders. In our tests, r²SCAN's volumes for metals with moments on plutonium ran from 6% too small to 10% too large.", "The ground state's moments on plutonium are the spins alone, without the orbital moments that spin–orbit coupling brings. The real moments on plutonium, and their order, may be quite different, and in many such metals they vanish.", "DFT can miss strong correlation in the 5f bands of plutonium, so the real states at the Fermi level may be quite different.", "r²SCAN+rVV10 can give a metal moments that are too large, or that the real one lacks, and can choose the wrong order."], "caution": "The crystal's structure or ground state is in some doubt; see the notes after the results.", "values": {"band_gap_eV": 0.0}, "structure": {"cell": {"a": 6.759, "b": 11.948, "c": 7.247, "beta": 107.8}, "sites": [["Na", "4g", 0, 0.1588, 0], ["Pu", "2c", 0, 0, 0.5], ["Hf", "4h", 0, 0.334, 0.5], ["Se", "4i", 0.2868, 0, 0.2711], ["Se", "8j", 0.2494, 0.1794, 0.7262]], "relaxed_in": "r²SCAN+rVV10", "starting_structure": "a calculated one from the Alexandria database"}, "ground_state": {"method": "r²SCAN+rVV10", "program": "dft", "energy_above_hull_meV_per_atom": 37, "band_gap_eV": 0.0, "band_gap_with_spin_orbit_eV": 0.0, "magnetic_order": "antiferromagnetic", "kind_of_order_is_decided_in_this_method": false}, "notes_on_the_results": {"notes": ["The remaining notes are on the crystal's structure and ground state.", "The magnetic order is undecided, since the lowest states are too close to rank with confidence."]}, "run_times": {"this_property": ["HSE06 single point with band energies, 2 runs (22 atoms, 30 k-points, bands at 10 k-points, spin-polarised): 98 min to 1.8 h each on 32 vCPUs (Intel Xeon).", "PBEsol+U single point, 3 runs (22 atoms, 9 k-points, spin-polarised): 28 to 48 s each on 4 vCPUs (Intel Xeon), summing to 1.8 min.", "PBEsol+U search for the lowest filling of the orbitals (22 atoms, 9 k-points, spin-polarised, light settings): 51 s on 4 vCPUs (Intel Xeon).", "Together these used 109 vCPU-hours."]}}